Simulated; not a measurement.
{"formula": "Ca2MgSi2", "space_group": "P4/mbm", "property": "magnetic ground state among collinear orders", "method": {"name": "r²SCAN", "program": "dft", "known_error": "On metals with no moment on V to Ni or in an f shell in our tests, it told rightly whether a magnet has a net moment or is an antiferromagnet in 4 of 7, gave moments to 7 of 18 that have no magnetic order, and made weak magnets' moments several times too large. Its competing phases and elements may have used any of our builds. Put on one zero, their energies agreed within 0.13 meV per atom in nine of ten, but about one magnetic run in fifty ended in another state."}, "notes": ["The moments are spins alone, and a site's is that within a sphere whose radius is about 0.4 of its atom's shortest bond.", "The polarisation is averaged over about 0.1 eV."], "caution": "Some of these results are doubtful; see the notes after them.", "structure": {"cell": {"a": 7.238, "c": 4.483}, "sites": [["Ca", "4g", 0.1745, 0.6745, 0], ["Mg", "2b", 0, 0, 0.5], ["Si", "4h", 0.3835, 0.8835, 0.5]], "relaxed_in": "r²SCAN", "starting_structure": "a calculated one from the Alexandria database"}, "values": {"magnetic_order": "ferromagnetic", "kind_of_order_is_decided_in_this_method": true, "net_moment_μB_per_formula_unit": 0.52, "magnetisation_T": 0.052, "site_moments_μB": {"Ca": 0.05, "Mg": 0.04}, "spin_polarisation_at_fermi_level_percent": 27, "list_of_orders": [{"order": "parallel spins", "energy_meV_per_magnetic_atom": 0}, {"order": "no moments", "energy_meV_per_magnetic_atom": 17.5}]}, "ground_state": {"method": "r²SCAN", "program": "dft", "energy_above_hull_meV_per_atom": 87}, "notes_on_the_results": {"notes": ["By their coarse meshes of k-points, the list's energies can be several meV off.", "DFT often gives a metal weak moments that the real one lacks, so this one's may not be real.", "This is the lowest state found from seven collinear starts. The list's distances and energies, per Ca or Mg atom, are from rougher runs with fewer k-points, on the structure relaxed from parallel spins. With the full k-points, and relaxed only where that promised a gain, the best other state lies 13.7 meV per Ca or Mg atom higher. Most of the moment lies outside the spheres of the atoms that count as magnetic, so these energies aren't couplings between those atoms' spins."]}}